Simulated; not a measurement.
{"formula": "BaAg6Zn2", "space_group": "P4/mmm", "property": "plasma frequency and Fermi velocity", "method": {"name": "r²SCAN", "program": "The DFT code and BoltzTraP2 26.3.1", "known_error": "In our tests on 28 metals, its plasma frequencies missed the measured ones by 13% in the median and were mostly too high, most of all in the magnets Fe and FeSn, at 1.7 and 2.6 times the measured."}, "notes": ["BoltzTraP2 interpolated the bands from 288 irreducible k-points. The sums over the Fermi surface are at 300 K, without spin–orbit coupling. The plasma frequency is Drude's, unscreened. All electrons are taken to have one mean free path λ, which isn't calculated. Correlations that make electrons heavier are left out."], "values": {"plasma_frequency_eV": 5.46, "rms_fermi_velocity_1e5_m_per_s": 7.7, "resistivity_times_mean_free_path_1e-16_ohm_m2": 13.9, "lowest_plasma_frequency_eV": 5.36, "highest_plasma_frequency_eV": 5.66, "resistivity_times_mean_free_path_along_best_axis_1e-16_ohm_m2": 13.1, "resistivity_times_mean_free_path_along_worst_axis_1e-16_ohm_m2": 15.6}, "structure": {"cell": {"a": 4.687, "c": 8.472}, "sites": [["Ba", "1a", 0, 0, 0], ["Ag", "1b", 0, 0, 0.5], ["Ag", "1d", 0.5, 0.5, 0.5], ["Ag", "4i", 0, 0.5, 0.312], ["Zn", "2h", 0.5, 0.5, 0.1575]], "relaxed_in": "r²SCAN", "starting_structure": "a calculated one from the Alexandria database"}, "ground_state": {"method": "r²SCAN", "program": "dft", "energy_above_hull_meV_per_atom": 60, "magnetic_order": "none"}, "notes_on_the_results": {"notes": ["The plasma frequency is 5.36 eV in the ab plane and 5.66 along c, with a root mean square of 5.46. On their own k-mesh, these sums have 0.40 states per eV and atom at the Fermi level.", "The resistivity times λ is 13.1 × 10⁻¹⁶ Ω m² in the ab plane and 15.6 along c, with a harmonic mean of 13.9."]}, "run_times": {"this_property": ["r²SCAN single point with band energies (9 atoms, 294 k-points, bands at 50 k-points): 25 s on 4 vCPUs (AMD EPYC).", "r²SCAN single point with band energies, 4 runs (9 atoms, 294 k-points): from 11 s (bands at 126 k-points) to 20 s (bands at 320 k-points) on 16 vCPUs (AMD EPYC), summing to 54 s.", "BoltzTraP2, band interpolation and Boltzmann transport, 3 runs (9 atoms, 8 bands): from 13 s (50 irreducible k-points) to 15 s (288 irreducible k-points) on 4 vCPUs (AMD EPYC), summing to 41 s.", "Together these used 19 vCPU-minutes."]}}